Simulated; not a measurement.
{"material": "amorphous SiO₂/largely crystalline HfO₂ with an oxide layer of 50% Ge and 50% Lu", "family": "dipole layers between amorphous silica and largely crystalline hafnia", "design": {"dopant": "Ge", "codopant": "Lu", "share": 50}, "added_cations_1e14_per_cm2": {"Ge": 3.63, "Lu": 3.63}, "method": "Learned potentials made this structure. NEP89 quenched the two films, and PET-MAD relaxed them, and then, with every mass set to 25 u, melted the middle of the stack at 5000 K, held it at 3200 K for 4.5 ps, cooled it to 1400 K in 9 ps and then to 100 K, and relaxed it. r²SCAN at 500 eV (PAW, Γ point, dipole correction) then relaxed it for up to 12 steps, towards 0.12 eV/Å. Atoms tagged 0 stayed where the potentials put them, and those tagged 2 moved as one body. The undoped stacks' and crystalline oxides' values were calculated beforehand in the DFT code, with the same PAW files. A threshold shift is the vacuum step of a blank, which is the same stack with a layer of HfO₂, less this stack's.", "check_against_measurements": "This method missed its check: for six elements, differences between mean shifts were 0.32 V off, where 0.25 was allowed and predicting no change gives 0.44. That supports a large change's direction, and not its size. The other quantities are unchecked. No measured shift was compared for Ge. No measured shift was compared for Lu.", "limits": "There is no silicon channel, gate metal or fixed charge, and the layer was put at the interface by hand. The potentials have no explicit long-range electrostatics. PET-MAD's energies favour large dipoles more than r²SCAN's do, so it probably exaggerates differences between layers. The slab's free faces can set its gap. The melt's height is fixed by an assumed volume for each oxide, which the added thickness mostly repeats.", "note": "This is one small glass. Its step scatters from glass to glass by 0.6 to 1.2 V, depending on the layer, so only the mean of many is a prediction. A state's shares are as the DFT code divides it among the atoms, and another division would give other shares.", "zero_of_the_shifts": "The blank only adds HfO₂ to HfO₂, which should shift nothing, yet its vacuum step lies 0.26 ± 0.05 V from that of the stack with no layer, for an unknown cause. So the zero of these shifts is unsure by about that much, and those from the blank were mostly more negative than the measured ones. This layer's mean shift is negative from the blank and positive from the stack with no layer, so the calculation doesn't show which way it moves a threshold.", "threshold_shift_of_all_cells_V": {"mean": -0.124, "standard_error": 0.075, "cells": 124, "mean_from_the_stack_with_no_layer": 0.142}, "left_out_of_the_mean_because": "the gap was under 0.2 eV", "r2SCAN": {"vacuum_step_hafnia_less_silica_eV": -1.374, "slab_gap_eV": 0.035, "highest_filled_state_shares": {"Si": 0.03, "O": 0.58, "Hf": 0.0, "Lu": 0.01, "Ge": 0.39}, "lowest_empty_state_shares": {"Si": 0.01, "O": 0.91, "Hf": 0.02, "Lu": 0.05, "Ge": 0.02}, "threshold_shift_V": -0.154, "largest_force_left_eV_per_angstrom": 0.093, "dopants": {"Ge": {"effective_coordination_number": 3.82, "oxygen_bond_angstrom": 1.785, "share_of_its_oxygens_on_Si": 0.38, "share_of_its_oxygens_on_Hf": 0.31}, "Lu": {"effective_coordination_number": 5.54, "oxygen_bond_angstrom": 2.226, "share_of_its_oxygens_on_Si": 0.32, "share_of_its_oxygens_on_Hf": 0.53}}, "Si_O_Si_bridges": 42, "oxygens_on_one_Si": 12, "O_O_bonds": 0}, "structure_from_the_learned_potentials": {"cell_angstrom": [10.5, 10.5, 29.0], "elements": "Si O O O O O O O O O Si O Si O O Si Si Si O O O O Si O O O O O Si O O Si O O O Si Si O O O O O O O O Si O Si O O Si Si Si O Si Si Si Si O O Si O O Si O O O Si O O Si O O O Hf Hf Hf O O Hf Hf O O O O Hf O O O Hf O O Hf O O O Hf O O Hf Hf Hf O Hf O O O O Hf O Hf O O O Hf Hf O O O O Hf O Hf O Hf O O O O Hf O O O O O O O Hf O O O O Hf Hf Lu O Lu O O Ge O Lu O O O O O Ge O Ge O Ge Lu O O O", "tags": "1011111110001011000010010010010011111100010010001011111110001100110001112112111111112222111212121212212112212222211121222121221212221121112112221111111111111111111111", "positions_angstrom": [[5.127, 1.703, 11.869], [1.604, 3.578, 8.634], [8.812, 1.51, 9.976], [0.529, 0.792, 12.899], [5.4, 4.772, 10.495], [8.173, 9.535, 9.643], [7.919, 0.024, 12.004], [4.636, 3.172, 12.422], [5.772, 9.517, 10.628], [5.848, 6.997, 8.997], [1.526, 3.075, 7.101], [8.261, 9.441, 5.37], [8.163, 1.565, 11.508], [1.726, 1.472, 7.036], [1.235, 7.616, 9.814], [0.142, 7.373, 12.844], [8.939, 3.014, 6.016], [4.393, 4.19, 7.043], [9.164, 0.213, 7.493], [5.529, 4.785, 5.984], [0.15, 0.252, 15.528], [5.599, 0.946, 6.198], [9.341, 0.075, 5.875], [7.42, 5.207, 11.977], [7.541, 5.536, 7.554], [2.897, 3.779, 6.437], [1.112, 4.093, 18.189], [0.413, 10.182, 5.613], [8.28, 0.438, 8.813], [3.736, 7.242, 14.87], [4.138, 5.215, 8.276], [7.196, 8.347, 6.002], [4.346, 1.11, 10.547], [7.495, 7.917, 11.754], [0.893, 10.227, 10.393], [9.281, 2.807, 14.14], [1.673, 9.134, 9.456], [4.984, 0.786, 13.218], [1.435, 9.415, 7.853], [3.192, 10.084, 5.965], [8.231, 4.339, 5.312], [8.993, 2.496, 12.547], [5.116, 2.912, 7.739], [6.744, 0.899, 8.528], [8.342, 6.564, 9.756], [7.1, 5.345, 5.994], [7.702, 2.66, 7.039], [7.386, 6.855, 8.498], [3.19, 9.253, 9.994], [7.171, 6.848, 5.314], [1.017, 1.134, 14.41], [4.744, 5.915, 9.595], [0.983, 9.99, 12.028], [6.646, 2.122, 11.406], [4.508, 10.14, 9.832], [8.194, 6.478, 11.388], [7.344, 9.344, 11.04], [1.708, 10.411, 6.597], [7.702, 8.119, 7.531], [9.097, 1.572, 5.224], [9.083, 0.551, 16.073], [2.408, 9.582, 12.593], [4.488, 10.1, 8.194], [6.295, 1.896, 7.336], [3.555, 6.624, 10.416], [10.347, 8.869, 12.302], [5.653, 8.899, 6.02], [4.717, 10.113, 6.585], [10.487, 3.394, 6.527], [9.646, 6.381, 12.056], [1.989, 6.55, 10.824], [1.414, 5.067, 10.674], [4.662, 6.056, 23.776], [0.788, 7.808, 18.097], [5.097, 6.091, 18.365], [6.101, 9.559, 22.249], [10.393, 5.896, 18.203], [8.939, 1.247, 17.553], [8.867, 6.196, 19.597], [7.598, 0.704, 19.592], [2.242, 7.897, 19.513], [5.618, 5.933, 16.195], [6.34, 2.656, 20.042], [6.338, 6.04, 20.13], [2.22, 6.058, 23.725], [0.85, 2.558, 22.244], [9.912, 9.558, 23.776], [4.986, 0.809, 21.958], [3.61, 6.168, 19.818], [5.19, 2.688, 18.038], [4.78, 9.806, 16.052], [10.235, 7.808, 21.961], [5.106, 9.482, 17.869], [4.987, 7.807, 21.962], [10.362, 7.397, 14.417], [10.236, 4.309, 21.96], [10.262, 2.5, 18.555], [2.22, 2.558, 23.717], [1.639, 5.862, 16.503], [8.766, 4.306, 23.353], [6.103, 2.558, 22.254], [7.749, 4.298, 19.673], [9.912, 6.057, 23.775], [7.682, 7.914, 19.677], [3.782, 2.213, 16.713], [4.986, 4.307, 21.961], [2.262, 0.806, 21.762], [3.57, 2.449, 19.556], [0.851, 6.059, 22.25], [2.22, 9.562, 23.722], [3.514, 4.305, 23.35], [7.471, 2.56, 23.732], [7.514, 4.303, 21.769], [6.267, 2.776, 16.309], [2.578, 4.326, 19.663], [10.258, 8.314, 16.138], [7.514, 0.813, 21.769], [1.054, 2.565, 20.209], [7.513, 7.808, 21.768], [4.661, 9.557, 23.773], [3.514, 0.806, 23.347], [9.075, 4.159, 17.999], [6.1, 6.056, 22.251], [3.82, 4.462, 17.974], [3.515, 7.806, 23.351], [7.471, 9.561, 23.722], [6.425, 4.476, 18.177], [2.264, 4.309, 21.763], [3.614, 7.565, 17.712], [8.765, 7.807, 23.352], [9.914, 2.556, 23.773], [10.235, 0.807, 21.958], [8.826, 2.412, 19.942], [1.106, 6.028, 20.03], [4.661, 2.555, 23.776], [8.627, 9.515, 16.189], [6.296, 7.832, 18.171], [2.298, 0.816, 19.594], [7.471, 6.059, 23.724], [6.074, 4.322, 14.16], [4.869, 6.107, 12.92], [2.263, 7.807, 21.767], [0.851, 9.558, 22.248], [8.766, 0.807, 23.352], [2.284, 3.684, 16.345], [1.224, 9.565, 20.197], [4.807, 2.476, 14.765], [6.315, 9.549, 20.189], [2.586, 1.108, 14.655], [5.734, 4.704, 12.27], [1.225, 1.243, 18.015], [3.61, 9.686, 14.272], [9.238, 6.747, 16.843], [6.062, 0.749, 18.226], [3.499, 9.71, 19.084], [0.418, 2.666, 14.611], [3.566, 4.341, 14.889], [2.629, 7.274, 16.219], [8.878, 4.215, 14.692], [4.717, 5.697, 14.642], [8.716, 9.554, 19.383], [1.462, 3.33, 10.392], [7.365, 4.573, 16.057], [1.648, 6.947, 12.371], [1.828, 8.749, 15.776], [8.521, 1.563, 14.934]]}, "structure_after_r2SCAN": {"cell_angstrom": [10.5, 10.5, 29.0], "elements": "Si O O O O O O O O O Si O Si O O Si Si Si O O O O Si O O O O O Si O O Si O O O Si Si O O O O O O O O Si O Si O O Si Si Si O Si Si Si Si O O Si O O Si O O O Si O O Si O O O Hf Hf Hf O O Hf Hf O O O O Hf O O O Hf O O Hf O O O Hf O O Hf Hf Hf O Hf O O O O Hf O Hf O O O Hf Hf O O O O Hf O Hf O Hf O O O O Hf O O O O O O O Hf O O O O Hf Hf Lu O Lu O O Ge O Lu O O O O O Ge O Ge O Ge Lu O O O", "tags": "1011111110001011000010010010010011111100010010001011111110001100110001112112111111112222111212121212212112212222211121222121221212221121112112221111111111111111111111", "positions_angstrom": [[5.061, 1.808, 11.765], [1.604, 3.578, 8.634], [8.798, 1.55, 9.941], [0.379, 0.912, 12.772], [5.412, 4.798, 10.443], [8.175, 9.554, 9.668], [7.867, 0.138, 11.991], [4.531, 3.274, 12.304], [5.748, 9.57, 10.64], [5.848, 6.997, 8.997], [1.526, 3.075, 7.101], [8.261, 9.441, 5.37], [8.105, 1.664, 11.433], [1.726, 1.472, 7.036], [1.213, 7.654, 9.798], [0.106, 7.482, 12.744], [8.939, 3.014, 6.016], [4.393, 4.19, 7.043], [9.164, 0.213, 7.493], [5.529, 4.785, 5.984], [-0.045, 0.484, 15.388], [5.599, 0.946, 6.198], [9.341, 0.075, 5.875], [7.373, 5.284, 11.945], [7.541, 5.536, 7.554], [2.897, 3.779, 6.437], [0.833, 4.425, 17.923], [0.413, 10.182, 5.613], [8.28, 0.438, 8.813], [3.596, 7.529, 14.664], [4.138, 5.215, 8.276], [7.196, 8.347, 6.002], [4.295, 1.17, 10.468], [7.486, 7.99, 11.776], [0.858, 10.323, 10.285], [9.146, 3.04, 13.974], [1.664, 9.173, 9.436], [4.888, 0.917, 13.124], [1.435, 9.415, 7.853], [3.192, 10.084, 5.965], [8.231, 4.339, 5.312], [8.928, 2.69, 12.39], [5.116, 2.912, 7.739], [6.744, 0.899, 8.528], [8.342, 6.605, 9.761], [7.1, 5.345, 5.994], [7.702, 2.66, 7.039], [7.386, 6.855, 8.498], [3.168, 9.288, 10.016], [7.171, 6.848, 5.314], [0.858, 1.317, 14.272], [4.736, 5.946, 9.558], [0.855, 10.121, 11.908], [6.583, 2.218, 11.336], [4.49, 10.173, 9.814], [8.168, 6.555, 11.379], [7.323, 9.416, 11.05], [1.708, 10.411, 6.597], [7.702, 8.119, 7.531], [9.097, 1.572, 5.224], [8.87, 0.799, 15.889], [2.284, 9.723, 12.499], [4.488, 10.1, 8.194], [6.295, 1.896, 7.336], [3.548, 6.651, 10.385], [10.272, 8.945, 12.134], [5.653, 8.899, 6.02], [4.717, 10.113, 6.585], [10.487, 3.394, 6.527], [9.627, 6.421, 12.033], [1.984, 6.596, 10.787], [1.428, 5.096, 10.686], [4.364, 6.397, 23.523], [0.534, 8.126, 17.837], [4.841, 6.407, 18.154], [5.802, 9.9, 21.997], [10.12, 6.212, 17.982], [8.694, 1.527, 17.34], [8.594, 6.514, 19.347], [7.367, 1.033, 19.377], [1.958, 8.239, 19.296], [5.428, 6.188, 15.993], [6.053, 2.995, 19.806], [6.068, 6.382, 19.882], [1.922, 6.399, 23.472], [0.552, 2.899, 21.991], [9.614, 9.899, 23.523], [4.688, 1.15, 21.705], [3.338, 6.472, 19.578], [4.939, 3.026, 17.926], [4.549, 10.263, 15.96], [9.936, 8.149, 21.709], [4.876, 9.807, 17.786], [4.689, 8.148, 21.71], [10.318, 7.594, 14.301], [9.938, 4.65, 21.707], [10.002, 2.831, 18.308], [1.922, 2.899, 23.465], [1.465, 6.184, 16.254], [8.468, 4.647, 23.1], [5.805, 2.899, 22.002], [7.493, 4.635, 19.458], [9.614, 6.398, 23.523], [7.412, 8.229, 19.452], [3.51, 2.572, 16.485], [4.688, 4.648, 21.709], [1.963, 1.146, 21.51], [3.298, 2.766, 19.312], [0.553, 6.4, 21.997], [1.922, 9.902, 23.47], [3.216, 4.646, 23.097], [7.173, 2.901, 23.479], [7.216, 4.644, 21.516], [6.042, 3.028, 16.157], [2.284, 4.648, 19.424], [10.079, 8.616, 15.951], [7.215, 1.154, 21.516], [0.772, 2.906, 19.945], [7.215, 8.148, 21.515], [4.363, 9.898, 23.521], [3.216, 1.147, 23.095], [8.798, 4.482, 17.742], [5.802, 6.397, 21.999], [3.558, 4.767, 17.739], [3.217, 8.147, 23.098], [7.172, 9.902, 23.47], [6.161, 4.777, 17.976], [1.966, 4.65, 21.511], [3.394, 7.908, 17.499], [8.467, 8.148, 23.099], [9.616, 2.897, 23.52], [9.936, 1.148, 21.705], [8.55, 2.758, 19.69], [0.83, 6.36, 19.768], [4.363, 2.896, 23.524], [8.405, 9.772, 15.965], [6.046, 8.135, 17.93], [2.006, 1.136, 19.359], [7.173, 6.4, 23.472], [5.932, 4.466, 14.056], [4.838, 6.255, 12.764], [1.965, 8.148, 21.515], [0.553, 9.899, 21.995], [8.468, 1.148, 23.1], [1.983, 4.047, 16.065], [0.923, 9.896, 19.925], [4.596, 2.634, 14.609], [6.01, 9.874, 19.89], [2.441, 1.3, 14.466], [5.682, 4.78, 12.206], [0.976, 1.593, 17.752], [3.521, 9.872, 14.157], [9.004, 7.04, 16.585], [5.807, 1.108, 18.026], [3.225, 10.034, 18.907], [0.283, 2.866, 14.456], [3.385, 4.604, 14.649], [2.446, 7.592, 16.002], [8.752, 4.442, 14.549], [4.532, 5.951, 14.473], [8.452, 9.875, 19.194], [1.451, 3.366, 10.38], [7.218, 4.847, 15.915], [1.628, 7.041, 12.325], [1.672, 9.075, 15.556], [8.348, 1.81, 14.734]]}, "run_times": ["melt and quench of 2 cells with the learned potential PET-MAD, 64 runs (166 atoms): 2,081 to 5,269 s each on 4 vCPUs (AMD EPYC, Intel Xeon).", "r²SCAN relaxation, 128 runs (166 atoms): 111 to 739 s each on 16 vCPUs (AMD EPYC, Intel Xeon).", "HSE06 single point, 4 runs (166 atoms): 415 to 2,049 s each on 16 vCPUs (AMD EPYC, Intel Xeon)."]}